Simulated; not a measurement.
{"formula": "Tl2BiNpS4", "space_group": "P2/m", "property": "band gap", "method": {"name": "HSE06, without phonons or spin–orbit coupling", "program": "dft", "known_error": "We have no test on such magnets, and in our tests on four magnetic dioxides of actinides HSE06 missed the measured gap by 0.3 eV on average."}, "notes": ["Whether the gap is direct is judged in the zone of the magnetic cell, which is twice as large as the crystal's primitive cell and folds its bands.", "Spin–orbit coupling, which is left out, may narrow or close this gap.", "In our tests on 266 insulators with bismuth, it took 0.45 eV off the gap in the median, and up to 1.7.", "HSE06 with spin–orbit coupling isn't set up here for magnets.", "The remaining notes are on the crystal's structure and ground state.", "A partly filled 5f shell has several states in r²SCAN, and a calculation can end in one that is up to 0.1 eV per atom above the lowest, with another gap and another ranking of the magnetic orders.", "The ground state's moments on neptunium are the spins alone, without the orbital moments that spin–orbit coupling brings. The real moments on neptunium, and their order, may be quite different, or they may vanish.", "r²SCAN puts the filled 5f levels of neptunium too high and the empty ones too low, which can close a gap.", "r²SCAN+rVV10 can give a metal moments that are too large, or that the real one lacks, and can choose the wrong order."], "caution": "Some of these results are doubtful; see the notes after them.", "structure": {"cell": {"a": 7.122, "b": 4.106, "c": 7.764, "beta": 107.82}, "sites": [["Tl", "1a", 0, 0, 0], ["Tl", "1e", 0.5, 0.5, 0], ["Bi", "1f", 0, 0.5, 0.5], ["Np", "1g", 0.5, 0, 0.5], ["S", "2m", 0.2388, 0, 0.71], ["S", "2n", 0.2669, 0.5, 0.2939]], "relaxed_in": "r²SCAN+rVV10", "starting_structure": "a calculated one from the Alexandria database"}, "values": {"band_gap_eV": 0.84, "gap_type": "indirect", "least_direct_gap_eV": 0.96, "band_gap_with_spin_orbit_eV": null}, "ground_state": {"method": "r²SCAN+rVV10", "program": "dft", "energy_above_hull_meV_per_atom": 17, "band_gap_eV": 0.0, "band_gap_with_spin_orbit_eV": 0.0, "magnetic_order": "antiferromagnetic"}, "notes_on_the_results": {"notes": ["HSE06's state is the lower of two that were found with the d or f orbitals filled differently, by 9 meV per atom.", "The structure was relaxed as a metal's, since r²SCAN+rVV10 leaves it no gap.", "The remaining notes are on the crystal's structure and ground state.", "The ground state's bands, in r²SCAN+rVV10, touch or overlap only slightly, and that functional can close a real gap.", "Spin–orbit coupling takes the ground state's density of states at the Fermi level from 0.02 to 0.13 per eV per atom."]}, "run_times": {"this_property": ["HSE06 single point with band energies, 3 runs (16 atoms, 40 k-points, spin-polarised): from 14 min (bands at 5 k-points) to 17 min (bands at 7 k-points) on 32 vCPUs (Intel Xeon), summing to 46 min.", "PBEsol+U single point, 2 runs (16 atoms, 6 k-points, spin-polarised): 15 s to 2.2 min each on 4 vCPUs (Intel Xeon).", "PBEsol+U search for the lowest filling of the orbitals (16 atoms, 6 k-points, spin-polarised, light settings): 2.4 min on 4 vCPUs (Intel Xeon).", "Together these used 25 vCPU-hours."]}}